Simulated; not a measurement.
{"formula": "Hf2Ru3Sb2", "space_group": "R3m", "property": "surface energy and band edges", "of": {"face": "(0 1 -1 2)", "terminations": ["Ru, with 2 Hf at 0.90 Å beneath it as cut", "2 Sb, with 2 Ru at 0.92 Å beneath it as cut"]}, "method": {"name": "r²SCAN on a slab, with HSE06 for the band edges that are marked so", "program": "dft", "known_error": "In our tests on ten faces, ionisation energies were on average 0.4 eV off in HSE06 and 0.8 in r²SCAN, and up to 1.1 and 1.7 too low (MgO), and seven faces' affinities 0.3 and 0.4 eV off on average, and up to 0.9 and 1.2; the surface energy is untested."}, "notes": ["The band edges given are the crystal's own.", "The surface stress is rough: in our test on one face of a metal, it went from 0.8 to 1.9 N/m with the mesh and the thickness.", "The slab's two sides differ, so its energy and stress are their means, and any pair of numbers is in the order of the terminations.", "The slab is bare and stoichiometric. A learned potential (PET-OMat) chose its cut and starting positions, from which r²SCAN relaxed it, with its middle held. A reconstruction may have been missed.", "The values leave out spin–orbit coupling."], "caution": "Some of these results are doubtful; see the notes after them.", "structure": {"cell": {"a": 4.481, "c": 21.853}, "sites": [["Hf", "3a", 0, 0, 0], ["Hf", "3a", 0, 0, 0.4928], ["Ru", "3a", 0, 0, 0.1245], ["Ru", "3a", 0, 0, 0.6189], ["Ru", "3a", 0, 0, 0.8731], ["Sb", "3a", 0, 0, 0.2517], ["Sb", "3a", 0, 0, 0.7433]], "relaxed_in": "r²SCAN", "starting_structure": "a calculated one from the Open Quantum Materials Database", "slab": {"atoms": 42, "thickness_A": 21.9, "surface_cell": {"a": 4.48, "b": 7.73, "gamma": 90.0}}}, "values": {"mean_surface_energy_J_per_m2": 1.99, "ionisation_energy_eV": [3.8, 4.53], "electron_affinity_eV": [3.09, 3.82], "ionisation_energy_hse06_eV": [3.76, 4.61], "electron_affinity_hse06_eV": [2.67, 3.52], "work_function_eV": [3.96, 4.69], "mean_tensile_surface_stress_averaged_over_directions_N_per_m": 1.1, "outer_atoms_move_out_from_slab_middle_A": [{"Ru": -0.21}, {"Sb": {"least": -0.19, "greatest": -0.09}}]}, "ground_state": {"method": "r²SCAN", "program": "dft", "energy_above_hull_meV_per_atom": 0, "magnetic_order": "none"}, "notes_on_the_results": {"notes": ["The slab has no gap, because its faces have states of their own or charge passes between them. Moments or a larger reconstruction could open a gap and lower the energy.", "In the slab's middle the Fermi level lies 0.2 eV under the crystal's gap. In a thick crystal, charge would pass between the face and the inside and bend the bands, so the ionisation energy and the affinity may be too low by about as much.", "The band edges in HSE06 rest on its gap for the crystal, of 1.09 eV. In our tests on eight semiconductors of Ru or Ir, HSE06's gaps were 0.3 eV wider than measured on average, and r²SCAN's were the nearer in six.", "HSE06 was run on a mesh that is coarse for a slab with no gap, so its band edges are less sure.", "The cut breaks 17.3 Hf–Sb (3.08 to 3.28 Å), 14.4 Ru–Sb (2.69 to 2.84 Å) and 8.7 Hf–Ru (2.70 to 2.79 Å) bonds per nm², besides 8.7 Ru–Ru (3.11 to 3.15 Å) contacts, for the two new faces together.", "Another cut of this face gives 2.04 J/m², as the mean of its two sides.", "The remaining notes are on the crystal's structure and ground state.", "Without spin–orbit coupling, a narrow gap in r²SCAN of a compound of Sb, Te, Hg or Tl can be too wide as well as too narrow."]}, "run_times": {"this_property": ["The learned potential PET-OMat, first guess at the structure, which DFT may not use (7 atoms): 12 s on 4 vCPUs (AMD EPYC).", "The learned potential PET-OMat, screening and relaxations of candidate slabs, 4 runs (at most 128 atoms): from 38 s (1 face) to 2.0 min (14 faces) on 16 vCPUs, summing to 4.8 min.", "r²SCAN single point, 11 runs: from 17 s (7 atoms, 245 k-points) to 2.9 min (7 atoms, 1,794 k-points) on 4 vCPUs, summing to 14 min.", "r²SCAN single point, 26 runs: from 18 s (28 atoms, 15 k-points, cell with vacuum) to 5.3 min (42 atoms, 78 k-points, cell with vacuum) on 16 vCPUs, summing to 56 min.", "r²SCAN relaxation in a fixed cell, 15 runs (cell with vacuum): from 23 s (28 atoms, 15 k-points, 6 steps) to 6.8 min (84 atoms, 25 k-points, 5 steps) on 16 vCPUs, summing to 37 min.", "HSE06 single point with band energies (7 atoms, 108 k-points, bands at 5 k-points): 21 s on 16 vCPUs (AMD EPYC).", "r²SCAN single point with band energies, 2 runs (7 atoms, bands at 1 k-point): 7 s (108 k-points) and 10 s (196 k-points) on 4 vCPUs (AMD EPYC).", "HSE06 single point, 5 runs (cell with vacuum): from 2.4 min (28 atoms, 15 k-points) to 9.1 min (56 atoms, 9 k-points) on 16 vCPUs, summing to 21 min.", "Together these used 33 vCPU-hours.", "These runs were for 6 cuts of its faces together."]}}